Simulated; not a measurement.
{"series": "Capture at the levels of N_O in hexagonal La₂O₃", "what_changes": "the charge", "about": "These values are gathered from the members' own records, and the series may have further members that aren't given here. A pair of members is compared in the methods that have both. The methods disagree on it if two put it in opposite orders, each by more than any stated margin, and it's otherwise too close to tell if one is within that margin. Signs are counted likewise. A percentage is null where the mean size is within the margin. Agreement between methods doesn't show that they're right.", "quantities": [{"quantity": "the level above the valence band, in eV", "methods_and_checks": ["DFT, in supercells of 120 to 224 sites, with the screened hybrid HSE06, r²SCAN with 1/ε∞ of exact exchange (DD-r²SCAN), the middle-range hybrid HISS and plain r²SCAN. Each has its own band edges and its own curves, along the line between the two charges' minima. A small v is a vacancy. HSE06's levels passed their lab check, missing 55 measured ones, mostly in Si, Ge and GaN, by 0.13 eV on average (10% of the gap), while HISS's and r²SCAN's failed it. HSE06's differences within a host missed by 0.14 eV, nearly their own mean size, its only three in oxides were about 0.4 eV too shallow, and no gate oxide or silicon nitride was checked."], "members": [{"member": "(+5/+4)", "note": "Its own record has further notes.", "HSE06": 1.06, "DD-r²SCAN": 1.3, "HISS": 1.41}, {"member": "(+3/+2)", "note": "+3 is never the stable charge.", "HSE06": 1.6, "DD-r²SCAN": 2.03, "HISS": 2.08, "r²SCAN": 0.88}, {"member": "(+2/+1)", "note": "+1 is never the stable charge.", "HSE06": 2.06, "DD-r²SCAN": 2.56, "HISS": 2.66}, {"member": "(0/-1)", "HSE06": 2.3, "DD-r²SCAN": 2.9, "HISS": 3.02, "r²SCAN": 1.6}]}, {"quantity": "the mean of the two charges' relaxation energies, in eV", "methods_and_checks": ["DFT, in supercells of 120 to 224 sites, with the screened hybrid HSE06, r²SCAN with 1/ε∞ of exact exchange (DD-r²SCAN), the middle-range hybrid HISS and plain r²SCAN. Each has its own band edges and its own curves, along the line between the two charges' minima. A small v is a vacancy. These missed their lab check: 20 in HSE06, mostly in GaN, were too large by 0.17 eV on average (53% of their mean), as an offset and not a factor, though changes within a host were good to 28%."], "members": [{"member": "(+5/+4)", "note": "Its own record has further notes.", "DD-r²SCAN": 1.5, "HISS": 1.59, "r²SCAN": 1.18}, {"member": "(+3/+2)", "note": "+3 is never the stable charge.", "HSE06": 1.3, "HISS": 1.42, "r²SCAN": 1.12}, {"member": "(+2/+1)", "note": "+1 is never the stable charge.", "HSE06": 1.27, "DD-r²SCAN": 1.3, "HISS": 1.33}, {"member": "(0/-1)", "HSE06": 0.88, "DD-r²SCAN": 0.89, "HISS": 0.92, "r²SCAN": 0.81}]}, {"quantity": "the classical barrier to capturing an electron, in eV, where the level is in the gap and the curves give one under 2.5", "methods_and_checks": ["DFT, in supercells of 120 to 224 sites, with the screened hybrid HSE06, r²SCAN with 1/ε∞ of exact exchange (DD-r²SCAN), the middle-range hybrid HISS and plain r²SCAN. Each has its own band edges and its own curves, along the line between the two charges' minima. A small v is a vacancy. These missed their lab check: half of 16 in HSE06 were 0.12 to 2.3 eV where the measured activation energy is under 0.09, so a high one doesn't show that the real capture is slow."], "members": [{"member": "(+5/+4)", "note": "Its own record has further notes. HSE06's and r²SCAN's rest on an extended curve."}, {"member": "(+3/+2)", "note": "+3 is never the stable charge. HSE06's, DD-r²SCAN's, HISS's and r²SCAN's rest on an extended curve."}, {"member": "(+2/+1)", "note": "+1 is never the stable charge."}, {"member": "(0/-1)"}]}, {"quantity": "the classical barrier to capturing a hole, in eV, where the level is in the gap and the curves give one under 2.5", "methods_and_checks": ["DFT, in supercells of 120 to 224 sites, with the screened hybrid HSE06, r²SCAN with 1/ε∞ of exact exchange (DD-r²SCAN), the middle-range hybrid HISS and plain r²SCAN. Each has its own band edges and its own curves, along the line between the two charges' minima. A small v is a vacancy. These missed their lab check: half of 16 in HSE06 were 0.12 to 2.3 eV where the measured activation energy is under 0.09, so a high one doesn't show that the real capture is slow."], "members": [{"member": "(+5/+4)", "note": "Its own record has further notes.", "HSE06": 0.02, "DD-r²SCAN": 0.01, "HISS": 0.0}, {"member": "(+3/+2)", "note": "+3 is never the stable charge.", "HSE06": 0.02, "DD-r²SCAN": 0.09, "HISS": 0.08, "r²SCAN": 0.01}, {"member": "(+2/+1)", "note": "+1 is never the stable charge. r²SCAN's rests on an extended curve.", "r²SCAN": 0.0}, {"member": "(0/-1)"}]}]}